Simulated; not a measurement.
{"formula": "LiOsCl6", "space_group": "C2/m", "property": "altermagnetism and spin splitting", "method": {"name": "r²SCAN+rVV10", "program": "dft", "known_error": "Its classing of a given order agreed with a second analysis for all 137 antiferromagnets in our tests, so it is as sure as the calculated order and structure."}, "notes": ["These values belong to the calculated collinear order, which may well not be the real one, and another order would have others.", "The values leave out spin–orbit coupling.", "The remaining notes are on the crystal's structure and ground state.", "Without a U, the gap in r²SCAN+rVV10 of a compound with moments on an open d shell can be several times too narrow.", "The magnetic orders were compared without spin–orbit coupling, which is strong on Os, and can change which is lowest.", "r²SCAN+rVV10 can choose the wrong magnetic order, or give one to a crystal that really has none."], "caution": "The crystal's structure or ground state is in some doubt; see the notes after the results.", "structure": {"cell": {"a": 6.132, "b": 10.505, "c": 6.065, "beta": 110.63}, "sites": [["Li", "2a", 0, 0, 0], ["Os", "2d", 0, 0.5, 0.5], ["Cl", "4i", 0.269, 0, 0.725], ["Cl", "8j", 0.2328, 0.3444, 0.7404]], "relaxed_in": "r²SCAN+rVV10", "starting_structure": "a calculated one from the Alexandria database"}, "values": {"is_altermagnet": false, "largest_spin_moment_within_a_sphere_μB": 1.57}, "ground_state": {"method": "r²SCAN+rVV10", "program": "dft", "energy_above_hull_meV_per_atom": 11, "magnetic_order": "antiferromagnetic"}, "notes_on_the_results": {"notes": ["In the calculated order, spins are opposed in all of the Os–Os pairs at 6.06 Å and in half at 6.08 Å. The real crystal's pattern can be another.", "It isn't an altermagnet, since a translation takes one spin's atoms to the other's, which makes the two spins' bands the same at every k-point. None of the orders that were searched is one.", "The remaining notes are on the crystal's structure and ground state.", "In its magnetic order, a distortion strains the crystal by up to 0.2%, which is averaged out in the structure that is given."]}}